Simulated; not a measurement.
{"formula": "Pb3Bi2Po2S4", "space_group": "R-3m", "property": "relaxed structure and formation energy", "method": {"name": "r²SCAN+rVV10", "program": "dft", "known_error": "On layered crystals in our tests, it missed measured formation enthalpies by 0.08 eV per atom and volumes by 1.9% on average."}, "notes": ["A learned potential took the relaxation's first steps, and DFT finished it. No distortion of lower symmetry was looked for, except any that an order of spins or orbitals brings, so the crystal may be unstable against one.", "The hull is built from a list of measured and predicted phases of these elements, in the same method. Most of those were relaxed by a learned potential and then loosely by DFT, which in a few left the potential's cell as it was.", "Without spin–orbit coupling, which lowers free atoms of Tl, Pb, Bi and Po, the cohesive energy is too high.", "The density takes Po's mass number as 209.", "A label such as Pb1 counts that element's sites, in the structure's order.", "Our list of phases has no other structure of this formula, so none was compared.", "Nearly all the compounds of Po from which the hull is built are copies of like elements' compounds, so a missing competing phase is likelier than usual.", "Polonium has no stable isotope, so this crystal is radioactive.", "Without spin–orbit coupling, the gap in r²SCAN+rVV10 of a compound of Pb, Bi or Po can be far wider than the real one, as it is in PbTe and Bi₂Te₃.", "With spin–orbit coupling a gap in r²SCAN+rVV10 is usually too narrow, so it needn't be nearer the real one than the gap without."], "caution": "Some of these results are doubtful; see the notes after them.", "structure": {"cell": {"a": 4.261, "c": 61.396}, "sites": [["Pb", "3a", 0, 0, 0], ["Pb", "6c", 0, 0, 0.2783], ["Bi", "6c", 0, 0, 0.4438], ["Po", "6c", 0, 0, 0.1922], ["S", "6c", 0, 0, 0.0823], ["S", "6c", 0, 0, 0.3608]], "relaxed_in": "r²SCAN+rVV10", "before_relaxation": {"source": "a calculated one, made by putting other elements into a structure from the Materials Project or the Crystallography Open Database, with its cell estimated from like compounds, by learned potentials and a fit to DFT's volumes", "space_group": "R-3m", "cell": {"a": 4.297, "c": 62.076}, "sites": [["Pb", "3a", 0, 0, 0], ["Pb", "6c", 0, 0, 0.2784], ["Bi", "6c", 0, 0, 0.4433], ["Po", "6c", 0, 0, 0.1934], ["S", "6c", 0, 0, 0.0817], ["S", "6c", 0, 0, 0.3605]]}}, "values": {"formation_energy_eV_per_atom": -0.484, "energy_above_hull_meV_per_atom": 2, "cohesive_energy_eV_per_atom": 3.36, "band_gap_eV": 0.49, "gap_is_direct": true, "least_direct_gap_eV": 0.49, "density_g_per_cm3": 8.18, "volume_Å3_per_atom": 29.25, "magnetic_order": "none", "formation_energy_with_spin_orbit_eV_per_atom": -0.369, "band_gap_with_spin_orbit_eV": 0.0, "states_at_fermi_level_with_spin_orbit_per_eV_per_atom": null, "dimensions_of_bonding": 2, "is_polar": false, "nearest_neighbours_Å": {"Pb–S": 2.98, "Bi–S": 3.01, "Bi–Po": 3.1}, "neighbours": {"Pb1": "6 S at 2.98 Å [PbS₆ octahedron]", "Pb2": "6 S at 2.98 Å [PbS₆ octahedron]", "Bi": "3 S at 3.01 Å and 3 Po at 3.10 Å", "Po": "3 Bi at 3.10 Å", "S1": "3 Pb at 2.98 Å and 3 Bi at 3.01 Å", "S2": "6 Pb at 2.98 Å"}, "shortest_distances_of_other_pairs_Å": {"Po–Po": 3.98}, "lowest_mixture_of_other_formulas": [{"formula": "PbBi2Po2S2", "space_group": "R-3m", "share_of_atoms": 0.636, "formation_energy_eV_per_atom": -0.38, "structure_is_by_analogy": true}, {"formula": "PbS", "space_group": "Fm-3m", "share_of_atoms": 0.364, "formation_energy_eV_per_atom": -0.671, "structure_is_from": "the Materials Project"}], "energy_above_that_mixture_meV_per_atom": 2}, "notes_on_the_results": {"notes": ["The values with spin–orbit coupling rest on a further run, with no atom moved. All the others leave it out. In our tests on four compounds of Pb, formation energies lay 0.12 eV per atom below measured enthalpies on average without the coupling, and 0.03 below with it. Its states at the Fermi level have no value with spin–orbit coupling, since the mesh of k-points doesn't resolve so few.", "With a gap as narrow as this crystal's, r²SCAN+rVV10 can put the wrong valley lowest, as it does in Ge.", "Through its 6 S, Pb1 shares edges with 12 Pb, and corners with 6 Pb (Pb–S–Pb 180°). Through its 6 S, Pb2 shares edges with 9 Pb and 3 Bi, and corners with 3 Pb (Pb–S–Pb 180°) and 3 Bi. Through its 3 S, Bi shares edges with 3 Pb, and corners with 3 Pb and 6 Bi (Bi–S–Bi 90°). That count leaves out Po.", "The strongest bonds, judged by their lengths, form layers, and the shortest contact between those is Po–Po at 3.98 Å.", "The formation energy is relative to fcc Pb, rhombohedral Bi, simple cubic Po and orthorhombic S₈.", "The relaxed crystal is itself among the listed phases, one built by analogy with a form of Pb₃Bi₂Te₂S₄.", "No moments survive from a start with parallel spins.", "The band gap is direct, at the zone-boundary point k = (0, 0, 1.5). Here k is in the reciprocal axes of the conventional cell.", "With spin–orbit coupling it has no gap, as the valence and conduction bands touch."]}, "run_times": {"relaxation_and_ground_state": ["r²SCAN+rVV10 single point, 2 runs (11 atoms): 24 s (25 k-points) and 40 s (49 k-points, spin-polarised) on 4 vCPUs (AMD EPYC).", "r²SCAN+rVV10 relaxation, 2 runs (11 atoms): 29 s (169 k-points, 4 steps) and 75 s (49 k-points, 11 steps) on 16 vCPUs.", "r²SCAN+rVV10 single point with band energies, 3 runs (11 atoms, 49 k-points): from 15 s (bands at 11 k-points) to 31 s (bands at 37 k-points) on 4 vCPUs, summing to 65 s.", "r²SCAN+rVV10+SOC single point with band energies (11 atoms, 25 k-points, bands at 8 k-points): 21 s on 16 vCPUs (AMD EPYC).", "r²SCAN+rVV10+SOC single point with density of states (11 atoms, 64 k-points, 512-point k-mesh for the density of states): 79 s on 16 vCPUs (AMD EPYC).", "Together these used 63 vCPU-minutes."]}}